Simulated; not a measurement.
{"property": "capture of carriers at a defect's level", "host": "4H-SiC", "formula": "SiC", "space_group": "P6_3mc", "defect": "As on a site of Si next to O on a site of C", "symbol": "As_Si–O_C", "level": "(+3/+2)", "lies_on": "the hexagonal site of C and the quasi-cubic site of Si", "series": ["Capture at the levels of As_Si–O_C in 4H-SiC", "Capture at the (+3/+2) level of As_Si in 4H-SiC, alone and with a neighbouring defect", "Capture at the (+3/+2) level of O_C in 4H-SiC, alone and with a neighbouring defect"], "method": "Every value is calculated by DFT, and not measured, in our plane-wave PAW DFT code. Each is under its method's name: the screened hybrid HSE06; DD-r²SCAN, which is r²SCAN with a share of 1/ε∞ = 0.151 of unscreened exact exchange; the middle-range hybrid HISS; or plain r²SCAN, whose gap is too narrow. The cell has 160 sites, on r²SCAN's lattice, with a shifted 2×2×2 k-mesh and smooth cutoffs centred on 510 eV (HSE06 and HISS) and 540 eV (DD-r²SCAN and r²SCAN). Each charge's start came from a search of many sites, shapes and spins in r²SCAN and HSE06, on an earlier build. HSE06 relaxed those starts. To find two states that a downhill path joins, one charge's structure is then given the other charge and relaxed. Each method relaxed both states at those spins, and followed each along the line through the minima, with closed shells kept unpolarised. Lower electronic states were searched for at both minima's structures, and not at the other points. The points take a looser SCF tolerance than the default, which moved a test's energy by under 0.2 meV. Where the carrier leaves its orbital on the defect, the difference of the two curves is extended as a straight line. Levels have Kumagai and Oba's correction (Phys. Rev. B 89, 195205), and count from that method's own band edges. The ions beyond the cell are added, as a second vibration that a point charge displaces, to the relaxation energies, Huang–Rhys factors, light, barriers and cross-sections. Cross-sections follow Alkauskas, Yan and Van de Walle (Phys. Rev. B 90, 075202), on each method's anharmonic curves. All take HSE06's electron–phonon coupling with the bands within 26 meV of the edge, uncorrected for the cell's charge, and a point charge's Sommerfeld factor at HSE06's harmonic mean mass. That analysis is by our own code. There is no spin–orbit coupling, dispersion term, vibrational entropy or narrowing of the gap by vibrations.", "lab_check": {"result": "This kind missed most of the marks that were set before it was compared with measurements. Only its levels passed. The figures are HSE06's, mostly for Si, Ge and GaN, and no gate oxide or silicon nitride was checked.", "levels": "Passed in HSE06 and DD-r²SCAN, and missed in the other two. 55 of 57 were found, and missed by 0.13 eV on average (10% of the gap), and by up to 0.67. DD-r²SCAN's missed by 0.13, HISS's by 0.18 and r²SCAN's by 0.28. Differences within a host missed by 0.14 eV, which is 90% of their mean size, though those over 0.2 eV had the right sign in 93% of pairs. The only three in oxides (Ga₂O₃ and ZnO) were all about 0.4 eV too shallow (34 to 71% of their depth). HSE06's gaps of GaN and AlN are 8% too narrow, and the other hybrids' 5 to 16% too wide. Oxides' gaps may be further off.", "relaxation_energies": "Missed. 20 were too large by 0.17 eV on average (53% of the measured mean), as an offset and not a factor, and the other hybrids' were larger still. In GaN about 0.07 eV of that comes from how the measured ones are defined. Changes within a host were good to 28%, and those over 0.1 eV had the right sign in 96% of pairs. Ten phonon energies were 37% too low, largely as they leave out the ions beyond the cell.", "light": "Missed. All 16 energies were too low, by 0.45 eV on average (17%; DD-r²SCAN's missed by 12% and HISS's by 11%) and by up to 1.3 in ZnO, though changes over 0.2 eV within a host all had the right sign. Ten widths in GaN were within 11% on average, but their order was unreliable.", "cross_sections": "Missed badly. 30 of 44 got a value. The 16 that release under three times their relaxation energy were off by a median factor of 10, and by up to 10⁵. The other 14 were off by a median factor of about 6,000, and by up to 10¹⁰ or more, nearly all too low, as were all 7 at attractive centres.", "barriers": "Missed. The cross-sections' own had a value for only 11, which missed by 0.02 eV on average, or as much as their size. Of the 16 classical barriers on the curves, 8 were under 0.1 eV, and the rest were 0.12 to 2.3 eV. So a high barrier or a small cross-section here doesn't show that the real capture is slow."}, "known_error": "A random sample, of 69 levels of 25 defects, was repeated in HSE06 in a cell about twice as large, at one k-point. In gaps over 2 eV the levels moved by 0.3% of the gap on average, the relaxation energies by 1.5% of their mean and the barriers by 5% of theirs. In narrower gaps those were 1.3%, 7% and 27%, the last mostly in a few cases. Cross-sections typically moved under twofold, but at worst by over 10⁵ (in Ge). By the later, fuller set of those repeats, about one in nine distances between the minima, and one in seven Huang–Rhys factors, moved by 10% or more. Searching 26 crossings in all coordinates changed their barriers by about 20% of their mean, and lowered 5 by over 0.1 eV. In a small cell, VASP's HSE06 repeated 172 sums of the two relaxation energies to 0.3% of their mean in the wider gaps, and to 0.5% in the narrower. In one more it ended in another electronic state, and was 55% higher. A barrier that rests on an extended curve is rough. Searching 61 defects again, with three times the random moves, found a lower state at 7 of their 183 stable charges (4%).", "definitions": "Q is the mass-weighted distance along the straight line from the higher charge's minimum (x = 0) to the lower's (x = 1). A charge's relaxation energy is its energy at the other's structure above its own minimum. Its phonon energy is from the cell's curvature along Q about that minimum, and its Huang–Rhys factor counts the phonons in its relaxation. A barrier on the curves is the least classical energy at which the two states meet, with the carrier at its band's edge. Tunnelling or a crossing off the line can make a real activation energy far lower, and a repulsive centre's field adds to it. Marcus's is (released − λ)²/4λ, for the mean relaxation energy λ, where the two are within twofold. A capture is inverted if it releases more than the final charge's relaxation energy. Light's energies are vertical ones, between the level and that band's edge. They're given where they lie in the gap and both charges keep the carrier on the defect, and don't show that it glows. A width is at half height, for a Gaussian. It takes one vibration along the line for all those in the cell, and so is narrower than they would give wherever soft and stiff ones both take part. A cross-section is for direct capture by many phonons alone, into one final structure, and is the coefficient over √(3kT/m), with the density-of-states mass. It leaves out capture through excited or hydrogen-like states, other vibrations, Auger capture and light, so a real one can be far larger. The carrier is taken to be in its band, though many oxides trap holes by themselves. A host's atom between the sites, with an empty site beside it, has sometimes just swung aside by about 1 Å, with its bonds whole. A small v is a vacancy.", "notes_with_values_in_HSE06_unless_they_name_another_method": ["Some of these results are doubtful; see the notes after them."], "band_gap_eV": {"HSE06": 3.14, "DD-r²SCAN": 3.5, "HISS": 3.68, "r²SCAN": 2.61}, "level_above_valence_band_eV": {"HSE06": 0.1, "DD-r²SCAN": 0.13, "HISS": 0.27, "r²SCAN": -0.28}, "distance_between_the_minima_u½Å": {"HSE06": 1.55, "DD-r²SCAN": 1.45, "HISS": 1.61, "r²SCAN": 1.38}, "longest_move_of_an_atom_Å": {"HSE06": 0.31, "DD-r²SCAN": 0.29, "HISS": 0.33, "r²SCAN": 0.27}, "part_of_each_relaxation_energy_from_ions_beyond_the_cell_eV": 0.09, "states": [{"charge": 3, "net_spin_μB": 0, "structure_in_HSE06": "One As lies on a 4-fold site of Si, with 3 C at 1.85 to 1.86 Å and 1 O at 2.26 Å. One O lies on a 4-fold site of C, with 3 Si at 1.94 to 1.96 Å and 1 As at 2.26 Å. Those two atoms are 2.26 Å apart.", "relaxation_energy_eV": {"HSE06": 0.64, "DD-r²SCAN": 0.62, "HISS": 0.71, "r²SCAN": 0.51}, "phonon_energy_meV": {"HSE06": 45, "DD-r²SCAN": 48, "HISS": 46, "r²SCAN": 46}, "Huang_Rhys_factor": {"HSE06": 13.0, "DD-r²SCAN": 12.0, "HISS": 14.0, "r²SCAN": 9.8}}, {"charge": 2, "net_spin_μB": 1, "structure_in_HSE06": "One As lies on a 4-fold site of Si, with 3 C at 1.90 Å. One O lies 0.46 Å from a 4-fold site of C, with 3 Si at 1.84 to 1.85 Å. Those two atoms are 2.56 Å apart.", "relaxation_energy_eV": {"HSE06": 0.8, "DD-r²SCAN": 0.76, "HISS": 0.93, "r²SCAN": 0.65}, "phonon_energy_meV": {"HSE06": 51, "DD-r²SCAN": 53, "HISS": 53, "r²SCAN": 51}, "Huang_Rhys_factor": {"HSE06": 15.0, "DD-r²SCAN": 13.0, "HISS": 17.0, "r²SCAN": 12.0}}], "electron_capture": {"reaction": "As_Si–O_C(+3) + e⁻ → As_Si–O_C(+2)", "centre": "attractive", "energy_released_eV": {"HSE06": 3.04, "DD-r²SCAN": 3.37, "HISS": 3.41, "r²SCAN": 2.89}, "barrier_rests_on_an_extended_curve_in": "HSE06, DD-r²SCAN, HISS and r²SCAN", "barrier_on_the_curves_eV": {"HSE06": "1.7 to over 2.5, by where the extension begins", "DD-r²SCAN": "over 2.5", "r²SCAN": "over 2.5"}, "Marcus's_barrier_eV": {"HSE06": 1.88, "DD-r²SCAN": "over 2.5", "HISS": 2.03, "r²SCAN": 2.3}, "emitted_light_eV": {"HSE06": 2.24, "DD-r²SCAN": 2.61, "HISS": 2.48, "r²SCAN": 2.24}, "its_width_at_0_K_eV": {"HSE06": 0.5, "DD-r²SCAN": 0.5, "HISS": 0.56, "r²SCAN": 0.46}, "doubts_on_the_cross_section": "An attractive centre often captures much faster through its hydrogen-like states.", "direct_multiphonon_cross_section_at_300_K_cm²": {"DD-r²SCAN": "under 1e-24", "HISS": "under 1e-24", "r²SCAN": "under 1e-24"}, "in_HSE06": {"coupling_eV_per_u½Å": 0.055, "coupling_taken_at": "As_Si–O_C(+2)", "Sommerfeld_factor_at_300_K": 28.0}}, "hole_capture": {"reaction": "As_Si–O_C(+2) + h⁺ → As_Si–O_C(+3)", "centre": "repulsive", "energy_released_eV": {"HSE06": 0.1, "DD-r²SCAN": 0.13, "HISS": 0.27, "r²SCAN": -0.28}, "barrier_on_the_curves_eV": {"HISS": 0.09}, "Marcus's_barrier_eV": {"HSE06": 0.13, "DD-r²SCAN": 0.11, "HISS": 0.09, "r²SCAN": 0.32}, "absorbed_light_that_frees_the_carrier_eV": {"HSE06": 0.9, "DD-r²SCAN": 0.89, "HISS": 1.2, "r²SCAN": 0.37}, "doubts_on_the_cross_section": "A point charge overstates the repulsion of so heavy or weakly screened a carrier.", "direct_multiphonon_cross_section_at_300_K_cm²": {"HSE06": 3.8e-21, "DD-r²SCAN": 8.3e-21, "HISS": 3.4e-20, "r²SCAN": "under 1e-24"}, "its_range_among_the_hybrids_in_decades": 1.0, "in_HSE06": {"coupling_eV_per_u½Å": 0.065, "coupling_taken_at": "As_Si–O_C(+3)", "Sommerfeld_factor_at_300_K": 2.2e-05, "coefficient_at_300_K_cm³_per_s": 3.5e-14, "cross_section_cm²": {"150 K": 2.6e-23, "450 K": 4.8e-20}, "its_activation_energy_near_300_K_eV": 0.18}}, "agreement_between_methods": {"the_level_lies": {"in the gap's lower half": "HSE06, DD-r²SCAN and HISS", "outside the gap": "r²SCAN"}, "the_lower_barrier_on_the_curves_is": {"the hole's": "DD-r²SCAN, HISS and r²SCAN"}, "the_electron's_capture_is": {"inverted": "HSE06, DD-r²SCAN, HISS and r²SCAN"}, "the_hole's_capture_is": {"not inverted": "HSE06, DD-r²SCAN, HISS and r²SCAN"}, "range_of_λ_among_the_hybrids_as_percent_of_its_mean": 18}, "atoms_in_HSE06": {"orbital_that_takes_the_carrier": "By Löwdin's projections at x = 0.5 and one k-point, which can make like atoms differ, it has 47% on As1 (mostly p), 8% on O1 (mostly p), 6% on C1 (mostly p), 6% on C3 (mostly p) and 6% on C2 (mostly p), and 3% on the half of the atoms that is furthest from the defect.", "bonds_and_near_distances_that_change_most_Å_from_+3_to_+2": ["As1–O1 2.260 → 2.561", "Si3–O1 1.960 → 1.840", "Si2–O1 1.944 → 1.850", "Si1–O1 1.937 → 1.849", "C1–Si4 1.959 → 1.896", "Si5–C3 1.959 → 1.895"], "columns": "atom | place at x = 0, in Å from the defect's middle | move to x = 1, in Å | moments at x = 0 and 1, in μB | Bader charges likewise", "nearest_atoms": ["As1 | 0.00 1.07 0.38 | 0.00 -0.01 0.01 | 0.00 0.42 | 1.50 1.14", "O1 | 0.00 -1.07 -0.38 | 0.00 -0.29 -0.12 | 0.00 0.10 | -1.60 -1.70", "C1 | 1.57 1.75 -0.34 | 0.02 0.07 0.01 | 0.00 0.06 | -2.23 -2.32", "C2 | -1.57 1.75 -0.34 | -0.02 0.06 0.01 | 0.00 0.06 | -2.23 -2.32", "C3 | 0.00 0.84 2.22 | 0.00 0.06 0.05 | 0.00 0.07 | -2.25 -2.34", "Si1 | 1.61 -1.89 0.32 | -0.03 -0.02 -0.03 | 0.00 0.01 | 2.90 2.92", "Si2 | -1.62 -1.89 0.32 | 0.03 -0.02 -0.03 | 0.00 0.01 | 2.90 2.92", "Si3 | 0.00 -0.95 -2.33 | 0.00 -0.04 0.03 | 0.00 0.01 | 2.89 2.92", "Si4 | 1.55 3.59 0.32 | 0.01 0.00 0.00 | 0.00 0.03 | 2.85 2.87", "Si5 | 0.00 2.70 2.85 | 0.00 0.00 0.01 | 0.00 0.03 | 2.84 2.86"]}, "curves_in_HSE06": {"columns": "x | Q in u½Å | the cell's energy in eV above its own minimum, of As_Si–O_C(+3) | of As_Si–O_C(+2). Brackets mark a point that the curve leaves out, as one charge's electrons are changing their state there or before it, and a dash one that wasn't obtained.", "points": ["-1.88 | -2.90 | 2.681 | –", "-1.45 | -2.24 | 1.445 | (3.217)", "-0.99 | -1.52 | 0.621 | (2.287)", "-0.49 | -0.76 | 0.148 | (1.456)", "0.00 | 0.00 | 0.000 | 0.709", "0.25 | 0.39 | 0.036 | 0.408", "0.50 | 0.77 | 0.143 | 0.184", "0.75 | 1.16 | 0.316 | 0.046", "1.00 | 1.55 | 0.550 | 0.000", "1.44 | 2.22 | 1.079 | 0.140", "1.90 | 2.94 | 1.767 | 0.596", "2.38 | 3.69 | (2.605) | 1.392", "2.91 | 4.50 | (3.649) | 2.575"]}, "host_crystal": {"primitive_cell_Å": ["3.0779 0.0000 0.0000", "-1.5390 2.6655 0.0000", "0.0000 0.0000 10.0772"], "supercell_matrix": [[0, 4, 0], [2, -1, -1], [-5, -2, 0]], "nearest_image_Å": 12.3, "means_over_directions_in_r²SCAN": {"optical_permittivity": 6.64, "static_permittivity": 10.0, "mean_longitudinal_optical_phonon_meV": 121}, "masses_of_one_band_and_valley_in_HSE06": {"electron": {"density_of_states": 0.35, "harmonic_mean": 0.34}, "hole": {"density_of_states": 1.6, "harmonic_mean": 0.68}}}, "notes_on_the_results": {"notes_with_values_in_HSE06_unless_they_name_another_method": ["In the search for starts this pair at +3 lay above its separated parts at every Fermi level, so there it isn't bound, and would last only while they can't move.", "In HSE06 the range of the electron's barrier includes an extension from a point at which two orbitals seem to mix, which tends to be too high.", "In r²SCAN the level lies outside the gap, so one of the two charges would give up its carrier to a band."]}, "run_times": ["HSE06 relaxation and search for lower electronic states in our DFT code, 3 runs (160 atoms): 26 to 27 s each on one H100.", "HSE06 in our DFT code: both charges' relaxations, the points of both curves, and the searches for lower electronic states (160 atoms): 228 s on one H100.", "HSE06 relaxation of the perfect supercell, and band edges in the primitive cell, in our DFT code (160 atoms): 17 s on one H200.", "HSE06 electron–phonon couplings with the band edges in our DFT code (160 atoms): 152 s on one H100.", "DD-r²SCAN in our DFT code: both charges' relaxations, the points of both curves, and the searches for lower electronic states (160 atoms): 288 s on one H100.", "DD-r²SCAN relaxation of the perfect supercell, and band edges in the primitive cell, in our DFT code (160 atoms): 22 s on one H200.", "HISS in our DFT code: both charges' relaxations, the points of both curves, and the searches for lower electronic states (160 atoms): 246 s on one H100.", "HISS relaxation of the perfect supercell, and band edges in the primitive cell, in our DFT code (160 atoms): 24 s on one H200.", "r²SCAN in our DFT code: both charges' relaxations, the points of both curves, and the searches for lower electronic states (160 atoms): 1,294 s on 32 vCPUs (Intel Xeon 6975P-C).", "r²SCAN relaxation of the perfect supercell, and band edges in the primitive cell, in our DFT code (160 atoms): 27 s on 32 vCPUs (AMD EPYC)."]}